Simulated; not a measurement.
{"formula": "ZnIn2Te2S2", "space_group": "P1", "property": "phonon spectrum", "method": {"name": "harmonic phonons by finite displacements in r²SCAN+rVV10", "program": "The DFT code for the forces and phonopy 4.13 for the dynamical matrices, with our own scripts for the force constants, their interpolation and the sums", "known_error": "In our tests of r²SCAN on insulators without moments, the highest optical frequency at Γ, without any longitudinal shift, was typically 1.3% from the measured one (91 crystals) and the entropy at 298 K 1.2% (62), with nine in ten within about 6 and 4%, but one soft polar mode was 30% too low. Those tests had phonopy's usual interpolation, and not this one, which hasn't been tested against measurement. It's least sure for the softest sound waves, which it can make too stiff or too soft, and so for the displacements, above all in layers, chains or molecules."}, "notes": ["The force constants are from frozen waves at 8 distinct wavevectors, on a superlattice that is at least 11 Å across.", "The LO–TO splitting is from Born charges and ε∞ found by perturbation theory with r²SCAN.", "The optical frequencies at Γ are without the shift of the longitudinal modes.", "The sums over the modes are given whether or not the crystal survives to each temperature, and leave out anharmonicity and thermal expansion.", "An instability between the calculated wavevectors could be missed, as could a weak one to a uniform strain.", "The Debye temperature is that of a Debye spectrum with the same mean frequency, and can lie far from the usual one, which rests on the sound waves.", "Wavevectors q are in the reciprocal axes of the conventional cell.", "The values leave out spin–orbit coupling.", "The remaining notes are on the crystal's structure and ground state.", "The gap in r²SCAN+rVV10 is typically 20 to 30% too narrow, by our tests."], "values": {"has_imaginary_modes": false, "highest_frequency_cm-1": 327, "optical_frequencies_at_gamma_cm-1": [62, 64, 74, 83, 86, 111, 142, 156, 164, 168, 170, 178, 211, 234, 285, 293, 299, 305], "highest_longitudinal_frequency_at_gamma_cm-1": 327, "frequencies_at_zone_boundary_cm-1": {"q = (1/2, 1/2, 1/2)": [33, 41, 46, 48, 55, 69, 75, 95, 111, 152, 158, 164, 168, 173, 178, 217, 230, 290, 296, 299, 306], "q = (1/2, 1/2, 0)": [33, 40, 47, 48, 52, 71, 73, 97, 112, 148, 160, 164, 168, 172, 179, 218, 228, 287, 299, 301, 305], "q = (1/2, 0, 0)": [36, 51, 57, 63, 67, 74, 82, 92, 104, 142, 150, 160, 168, 173, 176, 217, 232, 291, 299, 308, 314], "q = (1/2, 0, 1/2)": [37, 50, 60, 65, 67, 72, 80, 89, 105, 142, 147, 161, 167, 172, 178, 221, 228, 295, 299, 303, 317], "q = (0, 1/2, 1/2)": [37, 46, 63, 65, 68, 73, 81, 95, 101, 139, 157, 158, 166, 171, 176, 217, 233, 294, 299, 307, 315], "q = (0, 0, 1/2)": [45, 47, 51, 52, 65, 68, 72, 90, 92, 143, 161, 164, 165, 175, 181, 220, 234, 293, 294, 307, 310], "q = (0, 1/2, 0)": [45, 49, 56, 57, 66, 79, 82, 86, 106, 141, 156, 158, 168, 174, 177, 215, 238, 294, 296, 306, 311]}, "dispersion_cm-1": {"(ζ, 0, 0)": {"ζ = 0": [0, 0, 0, 62, 64, 74, 83, 87, 113, 142, 156, 164, 168, 173, 185, 214, 237, 285, 299, 305, 317], "ζ = 1/8*": [14, 20, 25, 63, 65, 74, 81, 86, 112, 142, 155, 163, 168, 173, 184, 215, 236, 286, 299, 305, 317], "ζ = 1/4*": [26, 37, 46, 62, 66, 73, 80, 86, 110, 142, 154, 162, 168, 173, 181, 216, 234, 288, 300, 305, 316], "ζ = 3/8*": [34, 47, 54, 63, 67, 74, 82, 88, 106, 142, 151, 160, 168, 173, 178, 217, 232, 290, 300, 307, 314], "ζ = 1/2": [36, 51, 57, 63, 67, 74, 82, 92, 104, 142, 150, 160, 168, 173, 176, 217, 232, 291, 299, 308, 314]}, "(0, ζ, 0)": {"ζ = 0": [0, 0, 0, 62, 64, 74, 83, 86, 115, 142, 160, 164, 170, 177, 179, 212, 241, 292, 295, 304, 309], "ζ = 1/8*": [15, 19, 23, 62, 65, 74, 81, 87, 113, 143, 159, 163, 170, 176, 179, 212, 240, 292, 295, 304, 309], "ζ = 1/4*": [29, 35, 44, 61, 65, 75, 79, 88, 109, 144, 158, 160, 170, 174, 179, 213, 240, 293, 295, 305, 310], "ζ = 3/8*": [40, 46, 54, 59, 66, 76, 80, 88, 107, 142, 156, 158, 169, 173, 178, 214, 239, 294, 296, 306, 311], "ζ = 1/2": [45, 49, 56, 57, 66, 79, 82, 86, 106, 141, 156, 158, 168, 174, 177, 215, 238, 294, 296, 306, 311]}, "(0, 0, ζ)": {"ζ = 0": [0, 0, 0, 62, 64, 75, 83, 86, 118, 142, 156, 164, 169, 174, 181, 211, 238, 287, 293, 305, 321], "ζ = 1/8*": [14, 15, 24, 62, 63, 74, 80, 85, 116, 143, 157, 163, 169, 174, 181, 212, 238, 287, 294, 305, 320], "ζ = 1/4*": [28, 29, 46, 60, 60, 71, 75, 83, 110, 144, 159, 163, 168, 175, 181, 215, 236, 289, 295, 305, 317], "ζ = 3/8*": [39, 40, 55, 56, 64, 68, 70, 83, 102, 144, 160, 163, 167, 175, 181, 218, 234, 291, 295, 306, 313], "ζ = 1/2": [45, 47, 51, 52, 65, 68, 72, 90, 92, 143, 161, 164, 165, 175, 181, 220, 234, 293, 294, 307, 310]}}, "density_of_states": {"bin_width_cm-1": 20, "percent_of_modes": [0, 5, 12, 14, 6, 4, 0, 10, 18, 1, 5, 5, 0, 0, 9, 10, 0]}, "mean_frequency_cm-1": 154, "mean_frequency_by_element_cm-1": {"Zn": 139, "In": 121, "Te": 109, "S": 240}, "debye_temperature_of_the_mean_frequency_K": 295, "widest_gap_cm-1": 42, "branch_groups": [{"branches": 9, "range_cm-1": [0, 119], "kinetic_energy_percent": {"In": 39, "Te": 36, "Zn": 15, "S": 11}}, {"branches": 6, "range_cm-1": [139, 185], "kinetic_energy_percent": {"Te": 45, "In": 29, "Zn": 18}}, {"branches": 1, "range_cm-1": [211, 221], "kinetic_energy_percent": {"S": 58, "In": 20, "Zn": 19}}, {"branches": 1, "range_cm-1": [228, 243], "kinetic_energy_percent": {"S": 57, "Zn": 21, "In": 20}}, {"branches": 4, "range_cm-1": [285, 327], "kinetic_energy_percent": {"S": 86}}], "zero_point_energy_meV_per_atom": 28.6, "vibrational_free_energy_meV_per_atom": {"50 K": 27, "100 K": 22, "200 K": -2, "298 K": -37, "600 K": -186, "1000 K": -442}, "vibrational_entropy_J_per_K_mol_atoms": {"50 K": 6.4, "100 K": 15.5, "200 K": 29.1, "298 K": 38.3, "600 K": 55.2, "1000 K": 67.8}, "isochoric_heat_capacity_J_per_K_mol_atoms": {"50 K": 9.6, "100 K": 16.7, "200 K": 22.0, "298 K": 23.5, "600 K": 24.6, "1000 K": 24.8}, "isochoric_specific_heat_at_298_K_J_per_g_K": 0.268, "mean_on_site_force_constant_N_per_m": {"Zn": 93, "In": 136, "Te": 112, "S": 122}, "rms_displacement_along_one_axis_at_298_K_Å": {"Zn": 0.124, "In": 0.119, "Te": 0.115, "S": 0.116}, "rms_displacement_along_one_axis_at_0_K_Å": {"Zn": 0.05, "In": 0.043, "Te": 0.041, "S": 0.054}, "rms_displacement_by_axis_at_298_K_Å": {"Zn": {"a": 0.126, "b": 0.122, "c": 0.121}, "In": {"a": 0.124, "b": 0.119, "c": 0.113}, "Te": {"a": 0.121, "b": 0.11, "c": 0.112}, "S": {"a": 0.115, "b": 0.118, "c": 0.111}}}, "structure": {"cell": {"a": 5.654, "b": 5.936, "c": 7.127, "alpha": 67.29, "beta": 66.62, "gamma": 89.88}, "sites": [["Zn", "1a", 0, 0, 0], ["In", "1a", 0.2737, 0.7733, 0.5093], ["In", "1a", 0.4928, 0.5381, 0.0169], ["Te", "1a", 0.063, 0.1518, 0.2833], ["Te", "1a", 0.8631, 0.3711, 0.7302], ["S", "1a", 0.3731, 0.9038, 0.7688], ["S", "1a", 0.6528, 0.6617, 0.2485]], "relaxed_in": "r²SCAN+rVV10", "starting_structure": "a calculated one from the Open Quantum Materials Database"}, "ground_state": {"method": "r²SCAN+rVV10", "program": "dft", "energy_above_hull_meV_per_atom": 46, "magnetic_order": "none"}, "notes_on_the_results": {"notes": ["For the interpolation, each force constant, apart from the dipoles' part, which is summed by Ewald's method, is shared among its pair's periodic images, with weights that fall as the seventh power of their distance, and the shares are then adjusted to meet Born and Huang's conditions of rotational invariance and zero stress. That leaves the modes at the superlattice's own wavevectors as they were calculated.", "The zone's boundary is listed only where a wave doubles the cell. The softest mode there has 44% of its kinetic energy on In and 41% on Te.", "The dispersion's lines are in the reciprocal axes of the conventional cell, and run from Γ up to the wave that doubles the primitive cell. A point with * is interpolated, which is least sure for the lowest branches, and can make a real mode imaginary, or an imaginary one real. At ζ = 0 the longitudinal modes have their shift for that direction."]}, "run_times": {"this_property": ["r²SCAN+rVV10 single point, 190 runs: from 9 s (7 atoms, 192 k-points) to 27 s (14 atoms, 96 k-points) on 16 vCPUs (AMD EPYC), summing to 54 min.", "r²SCAN DFPT permittivity and Born charges with their ground state (7 atoms, 150 k-points, 378-point k-mesh for the density and further k-points of its own for the field's response): 1.9 min on 16 vCPUs (AMD EPYC).", "phonopy, phonon spectrum and thermal properties from given force constants (7 atoms): 3 s on 4 vCPUs (AMD EPYC).", "phonopy, phonon spectrum and thermal properties from given force constants (7 atoms): 11 s on 1 vCPU (Intel Xeon).", "phonopy, phonon density of states from given force constants (7 atoms): 4 s on 1 vCPU (Intel Xeon).", "phonopy, phonon dispersion from given force constants (7 atoms): 1 s on 1 vCPU (Intel Xeon).", "Together these used 15 vCPU-hours."]}}